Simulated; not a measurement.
{"formula": "Al2O3", "space_group": "C2/m", "property": "point defect", "of": {"defect": "C on O's site", "site": ["O", "4i", 0.4952, 0, 0.7573]}, "method": {"name": "DD-RSH-CAM supercell at one k-point, with the atoms relaxed from where r²SCAN left them after a search in PBEsol, and corrected for its size, with r²SCAN's changes of energy in a larger supercell of 190 atoms", "program": "VASP 6.6.1, with our DFT code for the band gap and the permittivities, and pydefect 0.10.1 for the correction", "known_error": "Four deep acceptors' levels were 0.4 to 1.2 eV deeper than measured; those tests had no larger supercell and no relaxation in the hybrid."}, "notes": ["In our tests on nine oxides of Zn, Cd or main-group metals, DD-RSH-CAM's gap was always wider than the measured one, by 0.7 eV on average. So this gap may be too wide, and levels may lie nearer one edge or both than is given.", "The remaining notes are on the crystal's structure and ground state.", "A real form can lie above another if it is made at high pressure or temperature. DFT can also misrank two forms, as r²SCAN puts rutile above anatase, and hcp Co above bcc.", "The gap in r²SCAN is typically 20 to 30% too narrow, by our tests."], "caution": "Some of these results are doubtful; see the notes after them.", "structure": {"cell": {"a": 11.809, "b": 2.91, "c": 5.62, "beta": 104.05}, "sites": [["Al", "4i", 0.0904, 0, 0.2957], ["Al", "4i", 0.342, 0, 0.1828], ["O", "4i", 0.1606, 0, 0.6089], ["O", "4i", 0.1735, 0, 0.067], ["O", "4i", 0.4952, 0, 0.7573]], "relaxed_in": "r²SCAN", "starting_structure": "a measured one from the Crystallography Open Database"}, "values": {"host_band_gap_eV": 8.69, "stable_charges": [4, 3, 1, 0, -1, -2], "further_charges_may_be_stable": true, "transition_levels": [{"charges": "+4/+3", "above_valence_band_eV": 2.65, "below_conduction_band_eV": 6.05}, {"charges": "+3/+1", "above_valence_band_eV": 3.23, "below_conduction_band_eV": 5.47}, {"charges": "+1/0", "above_valence_band_eV": 3.72, "below_conduction_band_eV": 4.97}, {"charges": "0/-1", "above_valence_band_eV": 5.39, "below_conduction_band_eV": 3.3}, {"charges": "-1/-2", "above_valence_band_eV": 7.47, "below_conduction_band_eV": 1.23}], "capture_of_a_carrier": {"charge_before": 1, "captures": "electron", "zero_phonon_line_eV": 4.97, "relaxation_energy_eV": 1.75, "mean_phonon_energy_meV": 90, "huang_rhys_factor": 19.5, "classical_barrier_to_nonradiative_capture_eV": 1.48, "emission_peak_if_radiative_eV": 3.22, "emission_width_at_300_K_eV": 0.96}}, "ground_state": {"method": "r²SCAN", "program": "our DFT code", "energy_above_hull_meV_per_atom": 21, "magnetic_order": "none"}, "notes_on_the_results": {"notes": ["Charges from +4 to −2 were calculated, in a supercell of 100 atoms whose images lie 10.2 Å apart. There, at one mean-value k-point, away from Γ, VASP relaxed 137 defect structures with PBEsol, and then, with r²SCAN, the best at each charge that the defect held. A relaxation stops, often at its first step in the second functional, once it is predicted to gain under 4 meV more in the first or 8 meV in the second, and that gain is counted. One that runs out of steps may have up to 50 meV left. The size correction (after Kumagai and Oba) uses a static permittivity of 8.0 to 8.5 by axis. Each of three sites of O had its own search through the charges. The numbers here are for the site O3, on which the defect costs least in r²SCAN, to within 0.05 eV, at a charge of 0.", "VASP then relaxed the perfect cell and seven of the defect's structures in DD-RSH-CAM, on the same lattice. The perfect cell's atoms moved by up to 0.03 Å, which gained 0.08 eV, and the defect's structures were given the same moves beforehand. The valence-band top is the perfect cell's highest level, moved by r²SCAN's step from its k-point to the true top. The gap of 8.69 eV is DD-RSH-CAM's by our DFT code on r²SCAN's structure, plus the 0.02 eV by which relaxing widened it at the cell's k-point. DD-RSH-CAM's share of exact exchange falls from 100% at short range to 34% at long range, which is the inverse of the crystal's electronic permittivity, and is half way between at 0.3 Å.", "With r²SCAN, VASP also relaxed the states that are stable or nearly so in a larger supercell, of 190 atoms whose images lie 12.9 Å apart, and corrected them likewise. That changed their energies by 0.00 eV at +4, −0.15 eV at +3, −0.08 eV at +2, −0.02 eV at +1, 0.00 eV at 0, −0.04 eV at −1 and −0.03 eV at −2. DD-RSH-CAM wasn't run in that cell, and its energies at those charges are given the same changes. A still larger cell might move a level by up to as much again, either way.", "As the Fermi level rises through the gap, the defect's charge goes from +4 to +3, then +1, then 0, then −1, then −2. (+4/+3) lies 2.65 eV above the valence-band top and 6.05 eV below the conduction-band bottom. (+3/+1) lies 3.23 eV above the valence-band top and 5.47 eV below the conduction-band bottom. It takes more than one electron at once (negative U), and there the charge +2 lies 0.32 eV higher. (+1/0) lies 3.72 eV above the valence-band top and 4.97 eV below the conduction-band bottom. (0/−1) lies 5.39 eV above the valence-band top and 3.30 eV below the conduction-band bottom. (−1/−2) lies 7.47 eV above the valence-band top and 1.23 eV below the conduction-band bottom.", "Counting from the valence-band top, the study from r²SCAN's energies, in HSE06's gap of 6.6 eV, has (+4/+3) at 0.94 eV; (+3/+1) at 1.63 eV; (+1/0) at 2.26 eV; (0/−1) at 3.85 eV; (−1/−2) at 5.91 eV. That puts (+4/+3) 5.62 eV, (+3/+1) 4.93 eV, (+1/0) 4.30 eV, (0/−1) 2.71 eV and (−1/−2) 0.66 eV below HSE06's conduction-band bottom.", "At a charge of −2, it has 3 Al at 1.86 Å, where O had 3 Al at 1.75 to 1.87 Å, and lies 0.6 Å off the site. At a charge of −1, with one unpaired electron and 73% of the atoms' spin on one C, it has 3 Al at 1.84 to 1.88 Å, where O had 3 Al at 1.75 to 1.87 Å. At a charge of 0, it has 1 O at 1.71 Å and 3 Al at 1.91 to 1.96 Å, where O had 3 Al at 1.75 to 1.87 Å, and lies 0.5 Å off the site. At a charge of +1, with one unpaired electron and 66% of the atoms' spin on one C, it has 1 O at 1.50 Å, where O had 3 Al at 1.75 to 1.87 Å (of which 3 Al are now 1.96 to 2.23 Å away), and lies 0.7 Å off the site. At a charge of +3, with one unpaired electron and 75% of the atoms' spin on one C and one O, it has 1 O at 1.18 Å, where O had 3 Al at 1.75 to 1.87 Å (of which 3 Al are now 2.07 to 2.56 Å away), and lies 0.3 Å off the site, and one O atom has moved 1.4 Å towards the defect's site.", "The defect's own relaxation in DD-RSH-CAM gained 0.17 eV at +4, 0.12 eV at +3, 0.03 eV at +2, 0.02 eV at +1, 0.01 eV at 0, 0.01 eV at −1 and 0.05 eV at −2.", "At a charge of +1 the defect can capture an electron from the conduction-band bottom, which frees 4.97 eV. The atoms then move, by 1.5 amu^½ Å in mass-weighted distance, and give 1.75 eV to phonons, so the emission peaks at 3.22 eV. Of that relaxation, 0.45 eV is the correction for the cell's size, mostly for the ions' polarisation beyond it. The motion and its forces are only those within the cell. By the forces that set off that motion, the phonons' mean energy is 90 meV, and so the Huang–Rhys factor is 19. That makes the band 0.94 eV wide at half its height in the cold, and 0.96 eV at 300 K. The two states' parabolas cross 1.5 eV up, which is the classical barrier to capture without light. Any error in DD-RSH-CAM's gap passes into these energies. Stiff modes rule the phonons' mean energy, so the Huang–Rhys factor is a lower bound. This hybrid's light wasn't checked against measurement.", "The levels on the other sites are only for information, and are from r²SCAN's energies in the first supercell, counted from HSE06's valence-band top. On O1 it costs 0.68 eV more in mid-gap, and has (+4/+2) at 1.74 eV; (+2/+1) at 2.39 eV; (+1/0) at 2.74 eV; (0/−1) at 3.30 eV; (−1/−2) at 4.58 eV. On O2 it costs 0.63 eV more in mid-gap, and has (+4/+2) at 2.04 eV; (+2/0) at 2.14 eV; (0/−1) at 3.64 eV; (−1/−2) at 4.69 eV.", "No charge more positive than +4 was calculated, though it may reach one, so a level may be missing. Only the nearest neighbours are listed, so longer bonds may be left out. An element's sites are numbered in the order in which the structure lists them.", "The remaining notes are on the crystal's structure and ground state.", "The crystal lies 21 meV per atom above another structure of this formula, a measured one (COD 2300448) in space group R-3c."]}, "run_times": {"this_property": ["Our DFT code, r²SCAN DFPT permittivity and Born charges with their ground state (10 atoms, 96 k-points, further k-points of its own for the field's response): 11 s on 4 vCPUs (Intel Xeon 6975P-C).", "Our DFT code, RPA@r²SCAN dielectric matrix at one q-point with its ground state (10 atoms, 6 k-points, 841 empty bands, 150 eV screening cutoff): 10 s on 4 vCPUs (AMD EPYC).", "Our DFT code, DD-RSH-CAM single point (10 atoms, 80 k-points): 19 s on 16 vCPUs (Intel Xeon).", "Our DFT code, DD-RSH-CAM's screened stand-in single point with band energies (10 atoms, 80 k-points, bands at 3 k-points): 31 s on 16 vCPUs (AMD EPYC).", "Our DFT code, r²SCAN single point (10 atoms, 96 k-points): 4 s on 4 vCPUs (AMD EPYC 9R45).", "Our DFT code, HSE06 single point with band energies (10 atoms, 80 k-points, bands at 3 k-points): 26 s on 16 vCPUs (AMD EPYC).", "Our DFT code, r²SCAN single point with band energies (10 atoms, 200 k-points, bands at 4 k-points): 7 s on 4 vCPUs (AMD EPYC).", "Our DFT code, r²SCAN DFPT Γ-point phonons, permittivity and Born charges with their ground state (10 atoms, 96 k-points, further k-points of its own for the field's response): 26 s on 4 vCPUs (Intel Xeon 6975P-C).", "pydefect, finite-size charge corrections, 137 runs: 2 to 3 s each on 4 vCPUs, summing to 4.9 min.", "Its runs, timed or not, include those on the perfect crystal, and the semilocal search for the defect's structures."]}}